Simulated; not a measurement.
{"formula": "MgNi2O4", "space_group": "I4_1/amd", "property": "effective masses", "method": {"name": "r²SCAN+U without spin–orbit coupling or phonons, as the bare bands' conductivity masses, averaged over each edge's carriers at 300 K", "program": "The DFT code and BoltzTraP2 26.3.1", "known_error": "We have no test on magnets, whose masses depend strongly on the functional and the U."}, "notes": ["A carrier's mass is the harmonic mean over directions.", "The distance to the next band is the least at one k-point, among the states within 0.1 eV of the edge.", "A density-of-states mass is that of one band with both spins which would hold as many carriers.", "The moments are held in their order, which a real crystal may have lost at 300 K. Another order, even of nearly the same energy, can halve or double a heavy mass.", "These masses can depend strongly on the U, and with the same U two codes differed by a quarter in one of our tests. Real carriers in such a crystal may hop as small polarons, which are left out.", "Coordinates of k are in the reciprocal axes of the conventional cell.", "The remaining notes are on the crystal's structure and ground state.", "In our tests on oxides, the gap in r²SCAN with a U missed measured ones by 0.5 eV on average, and was about as often too wide as too narrow.", "r²SCAN+U can choose the wrong magnetic order, or give one to a crystal that really has none."], "caution": "Some of these results are doubtful; see the notes after them.", "structure": {"origin_choice": 2, "cell": {"a": 5.611, "c": 8.863}, "sites": [["Mg", "4a", 0, 0.75, 0.125], ["Ni", "8d", 0, 0, 0.5], ["O", "16h", 0, 0.0248, 0.2615]], "relaxed_in": "r²SCAN+U (U = 2.4 eV on Ni)", "starting_structure": "a calculated one from the Materials Project"}, "values": {"electron_mass_mₑ": 1.3, "electron_masses_by_direction_mₑ": {"in the ab plane": 1.1, "along c": 2.2}, "electron_density_of_states_mass_mₑ": 2.1, "effective_density_of_conduction_states_at_300_K_per_cm3": 7.8e+19, "conduction_bottom_at": "near k = (0.47, 0.45, 0.56)", "distance_to_the_next_conduction_band_of_its_spin_eV": 0.0, "distance_to_the_conduction_bottom_of_the_other_spin_eV": 1.49, "hole_mass_mₑ": 1.7, "hole_masses_by_direction_mₑ": {"in the ab plane": 2.6, "along c": 1.1}, "hole_density_of_states_mass_mₑ": 1.1, "effective_density_of_valence_states_at_300_K_per_cm3": 3e+19, "valence_top_at": "Γ", "distance_to_the_next_valence_band_of_its_spin_eV": 0.24, "distance_to_the_valence_top_of_the_other_spin_eV": 1.07}, "ground_state": {"method": "r²SCAN+U", "program": "dft", "energy_above_hull_meV_per_atom": 37, "magnetic_order": "ferromagnetic"}, "notes_on_the_results": {"notes": ["The gap of these bands, 0.24 eV, is well under HSE06's, 1.82, but HSE06 can overstate the gaps of such compounds, so either may be the nearer.", "The real crystal may be a metal, without these band edges.", "The remaining notes are on the crystal's structure and ground state.", "Another structure of this formula, one from our own calculations in space group Imma, lies 34 meV per atom below the crystal.", "The gap depends on the magnetic order: on the k-points of the final runs in r²SCAN+U, an order with opposed spins at +3.9 meV per Ni has a gap about 0.4 eV wider than the given order's."]}, "run_times": {"this_property": ["r²SCAN+U single point with band energies, 7 runs (14 atoms, 8×8×8 k-mesh, spin-polarised): from 9 s (bands at 41 k-points) to 21 s (bands at 320 k-points) on 16 vCPUs (AMD EPYC), summing to 1.7 min.", "BoltzTraP2, band interpolation and Boltzmann transport (14 atoms, 7 bands, 549 irreducible k-points): 22 s on 4 vCPUs (AMD EPYC).", "Together these used 28 vCPU-minutes."]}}